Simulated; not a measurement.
{"material": "PdSn₄ on ZnO(0001)", "family": "contacts to zinc oxide and gallium oxide", "design": {"semiconductor": "ZnO", "face": "(0001)", "contact": "PdSn4"}, "name": "PdSn₄ on ZnO(0001)", "semiconductor": "ZnO", "semiconductor_face": "(0001)", "contact": "PdSn4", "contact_structure": "relaxed from COD 1536196", "contact_space_group": "Ccce", "spin": "none, so any magnetic order is left out", "terminating_element": null, "segregated_element": null, "method": "Periodic cells of alternating semiconductor and contact, each with two interfaces and its own orientation of the contact, which takes the strain. The learned potential PET-MAD chose each cell's endings and arrangement. Our DFT code then relaxed all but the semiconductor's middle in r²SCAN (PAW, 480 eV). A barrier joins r²SCAN's Fermi level to the bulk's HSE06 band edges through the electrostatic potential in that middle, with spin–orbit coupling in the valence edge. It is the named face's, and the interface energy is the mean of that face's and the opposite one's. The interface energy is against the bulk semiconductor and the strained contact, whose strain energy is the learned potential's, at the chemical potentials given, which are in the middle of any range that is left free, and against the pure element for any added atoms. That with no reservoir has each cell at the potentials that favour it least, of those that the two crystals allow. A relaxation has settled once its forces are under 0.12 eV/Å and the next step promises under 0.03 eV, or once they are under 0.35 eV/Å and two steps have gained under 0.03 eV.", "check_against_measurements": {"summary": "This method failed its comparison with measurements on such contacts. Against published electron barriers of 28 contacts on ZnO and β-Ga₂O₃, it was 0.57 eV off (root mean square), and 0.28 eV too low on average. The difference between two contacts was 0.75 eV off, which is worse than the 0.25 eV of predicting none, as it makes barriers vary with the metal far more than measured ones do. Compounds and interface energies are unchecked. That comparison came before the search was made to favour stoichiometric faces, and a rerun of most of its cases was still worse than predicting none. The calculated gaps of ZnO and β-Ga₂O₃ are only 2.50 and 4.19 eV, against a measured 3.35 (as quoted in Allen's thesis, University of Canterbury, 2008) and 4.88 (as quoted by Mock et al., Physical Review B 96, 245205, 2017), so hole barriers are probably too low. So these values are this method's, and aren't known to be a real contact's.", "properties": {}}, "notes": ["with one cell, the barrier is that of the arrangement found, and another search could give a different one", "on this polar face the barrier is rough, as the potential's slope in the semiconductor's middle is followed in a straight line to the face", "every interface is clean and at 0 K; the search lets the outer 3 to 4 Å of each crystal mix, which for a reactive metal can take up most or all of the contact, as that may be only 11 Å thick", "the search is short and can miss the lowest arrangement, and the barriers have no image lowering or band bending", "the k-mesh is shifted to leave out the zone's centre, so states at a band's very edge aren't sampled; a negative barrier means that the Fermi level lies in the band, and its size is rough", "VASP supplied the band edges' small steps from the k-mesh to the true extrema, and the spin–orbit shift", "in choosing the cells, any more or less O than a stoichiometric face has was priced at whichever end of the semiconductor's range of chemical potentials favours it least", "the search could add or remove outer atoms, so the element that meets the contact needn't be the one that usually ends this face"], "caution": "Some of these results are doubtful; see the notes after them.", "electron_barrier_eV": 0.27, "hole_barrier_eV": 2.23, "hse06_band_gap_eV": 2.5, "interface_energy_J_per_m2": 0.95, "interface_energy_with_no_reservoir_J_per_m2": 1.3, "values_are": "means over the cells", "cells_without_a_result": 0, "barrier_standard_error_eV": 0.27, "barrier_standard_error_is": "from the 0.27 eV by which such a contact's cells usually scatter", "chemical_potentials_against_the_elements_eV": {"Zn": -1.64, "O": -1.64, "Pd": -0.63, "Sn": -0.16}, "cells": [{"contact_face": "(001)", "contact_strains_percent": [-0.2, -2.9], "area_angstrom2": 36.3, "formula": "O36Pd8Sn22Zn36", "electron_barrier_eV": 0.27, "hole_barrier_eV": 2.23, "interface_energy_J_per_m2": 0.95, "rough_electron_barrier_at_the_opposite_face_eV": -0.1, "k_mesh": [6, 6, 1], "largest_force_eV_per_angstrom": 0.076, "relaxation_settled": true, "thickest_mixed_layer_angstrom": 0.0, "contact_atoms": 30, "contact_atoms_over_3.6_angstrom_from_the_semiconductors": 22, "structure_from_the_learned_potential": {"lattice_angstrom": [[6.478, 0.0, 0.0], [-3.239, 5.61, 0.0], [1.492, -0.873, 42.734]], "species": ["Sn", "Pd", "Sn", "Pd", "Sn", "Pd", "Sn", "Sn", "O", "O", "O", "O", "Zn", "Zn", "Zn", "Zn", "O", "O", "O", "O", "Zn", "Zn", "Zn", "Zn", "O", "O", "O", "O", "Zn", "Zn", "Zn", "Zn", "O", "O", "O", "O", "Zn", "Zn", "Zn", "Zn", "O", "O", "O", "O", "Zn", "Zn", "Zn", "Zn", "O", "O", "O", "O", "Zn", "Zn", "Zn", "Zn", "O", "O", "O", "O", "Zn", "Zn", "Zn", "Zn", "O", "O", "O", "O", "Zn", "Zn", "Zn", "Zn", "O", "O", "Zn", "O", "O", "Zn", "Zn", "Zn", "Pd", "Sn", "Sn", "Sn", "Pd", "Sn", "Sn", "Sn", "Sn", "Pd", "Sn", "Sn", "Sn", "Sn", "Pd", "Sn", "Sn", "Sn", "Sn", "Pd", "Sn", "Sn"], "cartesian_positions_angstrom": [[4.64, 2.784, -16.792], [-1.479, 1.219, -14.744], [0.114, 5.029, -15.766], [1.499, 0.966, -14.674], [-1.594, 3.146, -12.971], [0.209, 5.088, -13.098], [1.672, 2.886, -12.922], [6.317, -0.092, -12.88], [1.64, 2.779, -10.774], [6.46, 0.034, -10.765], [0.012, 5.585, -10.774], [-1.628, 2.829, -10.812], [-1.59, 4.716, -10.118], [3.268, 1.805, -10.152], [-0.018, 1.907, -10.105], [1.581, 4.673, -10.101], [-1.624, 4.68, -8.16], [3.247, 1.867, -8.181], [1.627, 4.668, -8.149], [-0.001, 1.878, -8.159], [4.849, 2.811, -7.505], [0.002, 5.61, -7.507], [-0.001, 0.004, -7.5], [1.634, 2.796, -7.506], [-0.0, 0.004, -5.542], [4.857, 2.808, -5.546], [0.0, 5.611, -5.545], [1.621, 2.805, -5.546], [1.619, 4.674, -4.896], [3.24, 1.869, -4.894], [-1.62, 4.677, -4.895], [-0.001, 1.873, -4.895], [1.619, 4.675, -2.929], [3.239, 1.87, -2.929], [-1.619, 4.675, -2.929], [0.0, 1.87, -2.929], [0.0, 0.0, -2.296], [4.858, 2.805, -2.296], [0.0, 5.61, -2.296], [1.619, 2.805, -2.296], [0.0, 0.0, -0.316], [4.858, 2.805, -0.316], [0.0, 5.61, -0.316], [1.619, 2.805, -0.316], [1.619, 4.675, 0.316], [3.239, 1.87, 0.316], [-1.619, 4.675, 0.316], [0.0, 1.87, 0.316], [1.619, 4.675, 2.296], [3.239, 1.87, 2.296], [-1.619, 4.675, 2.296], [0.0, 1.87, 2.296], [0.0, 0.0, 2.929], [4.858, 2.805, 2.929], [0.0, 5.61, 2.929], [1.619, 2.805, 2.929], [-0.003, -0.001, 4.907], [4.857, 2.808, 4.918], [-0.004, 5.607, 4.914], [1.616, 2.805, 4.916], [1.62, 4.678, 5.525], [3.237, 1.866, 5.518], [-1.628, 4.68, 5.53], [-0.003, 1.861, 5.525], [-0.002, 1.848, 7.516], [3.237, 1.861, 7.51], [1.626, 4.683, 7.516], [-1.64, 4.692, 7.523], [3.236, -0.013, 8.109], [1.611, 2.808, 8.081], [4.861, 2.811, 8.075], [6.464, -0.004, 8.196], [1.62, 2.809, 10.062], [4.859, 2.823, 10.059], [-1.604, 4.662, 10.798], [6.448, -0.009, 10.222], [3.234, -0.019, 10.11], [1.563, 4.625, 10.87], [3.217, 1.862, 10.634], [0.0, 1.917, 10.784], [0.045, 3.484, 13.041], [1.242, 1.025, 13.288], [2.243, 4.801, 13.678], [-2.252, 2.192, 13.127], [0.042, 6.011, 14.955], [-0.171, 3.386, 15.763], [-1.859, 6.196, 16.874], [1.725, 5.73, 17.048], [-3.119, 3.021, 15.955], [1.551, 3.129, 18.033], [-0.751, 4.309, 19.116], [3.848, 1.988, 19.208], [2.212, 4.75, 20.247], [0.841, 1.475, 20.161], [-0.102, 5.912, 21.324], [3.312, 2.858, 22.388], [-0.252, 3.309, 22.346], [-1.943, 6.016, 23.46], [1.532, 5.635, 23.592], [1.514, 3.032, 24.419], [-1.78, 4.559, 26.142], [3.25, 1.593, 25.877]]}, "structure_relaxed_in_r2scan": {"lattice_angstrom": [[6.478, 0.0, 0.0], [-3.239, 5.61, 0.0], [1.438, -0.882, 42.73]], "species": ["Sn", "Pd", "Sn", "Pd", "Sn", "Pd", "Sn", "Sn", "O", "O", "O", "O", "Zn", "Zn", "Zn", "Zn", "O", "O", "O", "O", "Zn", "Zn", "Zn", "Zn", "O", "O", "O", "O", "Zn", "Zn", "Zn", "Zn", "O", "O", "O", "O", "Zn", "Zn", "Zn", "Zn", "O", "O", "O", "O", "Zn", "Zn", "Zn", "Zn", "O", "O", "O", "O", "Zn", "Zn", "Zn", "Zn", "O", "O", "O", "O", "Zn", "Zn", "Zn", "Zn", "O", "O", "O", "O", "Zn", "Zn", "Zn", "Zn", "O", "O", "Zn", "O", "O", "Zn", "Zn", "Zn", "Pd", "Sn", "Sn", "Sn", "Pd", "Sn", "Sn", "Sn", "Sn", "Pd", "Sn", "Sn", "Sn", "Sn", "Pd", "Sn", "Sn", "Sn", "Sn", "Pd", "Sn", "Sn"], "cartesian_positions_angstrom": [[4.553, 2.825, -16.812], [-1.471, 1.259, -14.756], [0.131, 5.07, -15.772], [1.498, 0.871, -14.554], [-1.543, 3.209, -13.012], [0.3, 5.129, -13.068], [1.626, 2.861, -12.905], [6.251, -0.177, -12.881], [1.629, 2.769, -10.738], [6.449, 0.022, -10.763], [0.0, 5.606, -10.722], [-1.628, 2.837, -10.806], [-1.601, 4.712, -10.118], [3.275, 1.832, -10.141], [-0.035, 1.899, -10.112], [1.568, 4.665, -10.096], [-1.63, 4.678, -8.145], [3.248, 1.872, -8.152], [1.623, 4.664, -8.135], [-0.006, 1.873, -8.153], [4.853, 2.812, -7.504], [-0.001, 5.611, -7.516], [-0.004, 0.002, -7.503], [1.629, 2.791, -7.51], [-0.003, 0.003, -5.534], [4.857, 2.808, -5.533], [-0.002, 5.61, -5.541], [1.618, 2.802, -5.537], [1.615, 4.674, -4.903], [3.238, 1.869, -4.901], [-1.621, 4.679, -4.901], [-0.002, 1.873, -4.9], [1.619, 4.675, -2.929], [3.239, 1.87, -2.929], [-1.619, 4.675, -2.929], [0.0, 1.87, -2.929], [0.0, 0.0, -2.296], [4.858, 2.805, -2.296], [0.0, 5.61, -2.296], [1.619, 2.805, -2.296], [0.0, 0.0, -0.316], [4.858, 2.805, -0.316], [0.0, 5.61, -0.316], [1.619, 2.805, -0.316], [1.619, 4.675, 0.316], [3.239, 1.87, 0.316], [-1.619, 4.675, 0.316], [0.0, 1.87, 0.316], [1.619, 4.675, 2.296], [3.239, 1.87, 2.296], [-1.619, 4.675, 2.296], [0.0, 1.87, 2.296], [0.0, 0.0, 2.929], [4.858, 2.805, 2.929], [0.0, 5.61, 2.929], [1.619, 2.805, 2.929], [-0.009, 0.008, 4.896], [4.85, 2.815, 4.906], [-0.01, 5.613, 4.901], [1.609, 2.809, 4.904], [1.614, 4.684, 5.522], [3.23, 1.873, 5.524], [-1.634, 4.688, 5.534], [-0.01, 1.872, 5.532], [-0.016, 1.871, 7.508], [3.228, 1.872, 7.5], [1.617, 4.692, 7.492], [-1.649, 4.709, 7.509], [3.235, -0.003, 8.121], [1.606, 2.822, 8.101], [4.846, 2.83, 8.097], [6.449, 0.013, 8.191], [1.611, 2.834, 10.069], [4.825, 2.872, 10.068], [-1.63, 4.72, 10.782], [6.415, 0.032, 10.179], [3.244, -0.006, 10.101], [1.566, 4.651, 10.891], [3.207, 1.882, 10.669], [-0.032, 1.948, 10.791], [0.113, 3.314, 13.069], [1.422, 0.911, 13.154], [2.202, 4.787, 13.7], [-2.148, 1.97, 13.165], [0.037, 6.013, 15.072], [-0.164, 3.402, 15.805], [-1.817, 6.112, 16.991], [1.738, 5.727, 17.131], [-3.124, 3.065, 15.936], [1.529, 3.099, 18.058], [-0.754, 4.3, 19.191], [3.85, 2.037, 19.286], [2.212, 4.779, 20.215], [0.87, 1.437, 20.175], [-0.049, 5.929, 21.356], [3.314, 2.889, 22.435], [-0.225, 3.295, 22.321], [-1.837, 5.959, 23.521], [1.542, 5.652, 23.632], [1.483, 3.038, 24.451], [-1.827, 4.54, 26.169], [3.108, 1.56, 26.015]]}}], "notes_on_the_results": {"notes": ["at electron barriers under 0.37 eV the Fermi level is inside r²SCAN's own conduction band, whose electrons may hold the barrier up", "the search could add or remove atoms at the chemical potentials given, as if from a reservoir, and the interface energy includes what that gained; had the two crystals been their only source, with pure elements left over, the same cells would give 1.30 J/m², or less if those elements reacted in turn"]}, "run_times": ["structure search with the learned potential PET-MAD (102 atoms): 433 s on 16 vCPUs (AMD EPYC).", "r²SCAN relaxation in our DFT code (102 atoms): 65 s on 16 vCPUs (AMD EPYC).", "r²SCAN single point in our DFT code (102 atoms): 848 s on 16 vCPUs (Intel Xeon)."]}